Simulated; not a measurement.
{"formula": "Ti8ON7", "space_group": "Fm-3m", "property": "vacancy", "of": {"defect": "O vacancy", "charge": 0}, "method": {"name": "r²SCAN supercell, relaxed in a fixed cell", "program": "dft", "known_error": "In 25 pure metals the vacancy's energy was 0.3 eV from the measured one on average and up to 1.1 eV off, and O's in twelve oxides 0.8 eV and up to 1.9; no alloy or metallic compound was checked, and of magnetic compounds only two oxides, whose O vacancies were 0.3 and 0.9 eV too high."}, "notes": ["It is in a supercell of 96 atoms that repeats every 10.4 Å.", "In the compound the chemical potential of O is at most its element's, and wherever it is lower, the vacancy costs less by as much."], "structure": {"cell": {"a": 8.483}, "sites": [["Ti", "8c", 0.25, 0.25, 0.25], ["Ti", "24e", 0.2612, 0, 0], ["O", "4a", 0, 0, 0], ["N", "4b", 0.5, 0.5, 0.5], ["N", "24d", 0, 0.25, 0.25]], "relaxed_in": "r²SCAN", "starting_structure": "an ordered model of a disordered alloy, made by putting other elements into a structure from the Materials Project or the Crystallography Open Database and relaxing it with the learned potential PET-OMat"}, "values": {"formation_energy_with_its_atom_put_in_its_element_eV": 4.89, "the_same_with_no_atom_moved_eV": 4.93, "element_as": "O₂ molecules", "change_of_net_moment_muB": 0.0}, "ground_state": {"method": "r²SCAN", "program": "dft", "energy_above_hull_meV_per_atom": 2, "magnetic_order": "none"}, "notes_on_the_results": {"notes": ["Relaxing moves the nearest atoms: 6 Ti by 0.02 Å inwards on average.", "A learned potential (PET-OMat) gave DFT its first guess, and found no other low minimum by pushing the atoms around this vacancy."]}, "run_times": {"this_property": ["The learned potential PET-OMat, relaxations of a supercell with a vacancy (95 atoms, 1 defect position): 33 s on 16 vCPUs (AMD EPYC).", "r²SCAN relaxation in a fixed cell, 2 runs (3×3×3 k-mesh): 49 s (96 atoms, 4 steps) and 51 s (95 atoms, 5 steps) on 16 vCPUs (AMD EPYC).", "r²SCAN single point, 4 runs (95 atoms): from 29 s (3×3×3 k-mesh) to 2.2 min (180 k-points) on 16 vCPUs (AMD EPYC), summing to 5.2 min.", "r²SCAN single point, 2 runs (16 atoms): 18 s (162 k-points) and 71 s (1,080 k-points) on 4 vCPUs (AMD EPYC).", "Together these used 2.1 vCPU-hours.", "Its runs, timed or not, include those on the perfect crystal, but not any shared ones behind its element's energy."]}}